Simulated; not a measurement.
{"formula": "Rb2CoBr4", "space_group": "Pnma", "property": "effective masses", "method": {"name": "r²SCAN+U+rVV10 without spin–orbit coupling or phonons, as the bare bands' conductivity masses, averaged over each edge's carriers at 300 K", "program": "The DFT code and BoltzTraP2 26.3.1"}, "notes": ["A carrier's mass is the harmonic mean over directions.", "The distance to the next band is the least at one k-point, among the states within 0.1 eV of the edge.", "The moments are held in their order, which a real crystal may have lost at 300 K. Another order, even of nearly the same energy, can halve or double a heavy mass.", "Values are capped at 50 mₑ. A heavier mass is only rough, and the interpolation's noise can make it far too light.", "These masses can depend strongly on the U, and with the same U two codes differed by a quarter in one of our tests. Real carriers in such a crystal may hop as small polarons, which are left out.", "The remaining notes are on the crystal's structure and ground state.", "In our tests on five chlorides and bromides, the gap in r²SCAN with a U was up to 1.5 eV too narrow.", "r²SCAN+U+rVV10 can choose the wrong magnetic order, or give one to a crystal that really has none."], "caution": "Some of these results are doubtful; see the notes after them.", "structure": {"cell": {"a": 9.687, "b": 7.48, "c": 13.16}, "sites": [["Rb", "4c", 0.0201, 0.25, 0.1704], ["Rb", "4c", 0.3766, 0.25, 0.9149], ["Co", "4c", 0.2744, 0.25, 0.5753], ["Br", "4c", 0.0217, 0.25, 0.9076], ["Br", "4c", 0.184, 0.25, 0.4046], ["Br", "8d", 0.1751, 0.508, 0.6544]], "relaxed_in": "r²SCAN+U+rVV10 (U = 2.3 eV on Co)", "starting_structure": "a calculated one from the Materials Project"}, "values": {"electron_mass_mₑ": 37, "electron_masses_by_direction_mₑ": {"along a": 14, "along c": "over 50", "along b": "over 50"}, "electron_density_of_states_mass_mₑ": 11, "effective_density_of_conduction_states_at_300_K_per_cm3": 8.7e+20, "distance_to_the_next_conduction_band_of_its_spin_eV": 0.0, "hole_mass_mₑ": 5.3, "hole_masses_by_direction_mₑ": {"along b": 2.5, "along a": 7.2, "along c": 32}, "hole_density_of_states_mass_mₑ": 6.4, "effective_density_of_valence_states_at_300_K_per_cm3": 4.1e+20, "distance_to_the_next_valence_band_of_its_spin_eV": 0.0}, "ground_state": {"method": "r²SCAN+U+rVV10", "program": "dft", "energy_above_hull_meV_per_atom": 0, "magnetic_order": "antiferromagnetic"}, "notes_on_the_results": {"notes": ["Electrons: 14.0 mₑ along a, 120 along c and over 1900 along b, with a harmonic mean of 37.3. Their density-of-states mass, with all bands and valleys, is 10.6 mₑ. At the edge's own wavevector, the next band of its spin lies 0.02 eV higher. Among the states within 0.1 eV of the edge, that vertical distance falls to zero.", "The magnetic cell is twice as large as the crystal's primitive cell. That folds the bands, so the next band can be the same one, brought from another wavevector.", "A check of the slopes at some points suggests that the interpolation makes the holes about 8% too heavy."], "on_the_method": {"known_error": "We have no test on magnets or on bands as narrow as its electrons' and holes', whose masses depend strongly on the functional and the U, and whose real carriers often hop as small polarons."}}, "run_times": {"this_property": ["r²SCAN+U+rVV10 single point with band energies, 7 runs (56 atoms, 24 k-points, spin-polarised): from 2.2 min (bands at 14 k-points) to 12 min (bands at 160 k-points) on 16 vCPUs (AMD EPYC), summing to 60 min.", "BoltzTraP2, band interpolation and Boltzmann transport (56 atoms, 66 bands, 174 irreducible k-points): 6 s on 4 vCPUs (Intel Xeon).", "Together these used 16 vCPU-hours."]}}